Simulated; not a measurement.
{"formula": "LiY5Mo2O12", "space_group": "Cm", "property": "orbital make-up of the electronic states", "method": {"name": "r²SCAN+U (U = 2.7 eV on Mo), with Löwdin's projections of the states", "program": "our DFT code", "known_error": "In our tests on eleven compounds of Cr to Ni, VASP's U, which acts on other orbitals than our DFT code's, gave the d states 1 to 9 points more of the valence edge, in one made the lowest empty state another band's, and moved the d states' centre up by up to 0.4 eV and the anion's p down by up to 0.6 in the five where those were compared, while another choice of orbitals often changes a share by 10 to 60% of itself."}, "notes": ["Our DFT code projects the states on free atoms' orbitals, made orthogonal by Löwdin's method, and our own script averages over energy, so counts and shares are approximate.", "A shell's centre is the mean energy of the middle 80% of its filled states, over all its element's atoms, and its marks are the means around their 10% and 90% points. Its count includes its share of the bonds, so a formally empty shell has one too.", "What a shell has below the lowest energy that is counted, as in the 2s bands of N, O and F, is left out, so its count can be short.", "Energies are from the valence-band top, and states are counted down to −12 eV. A shell may have gaps between its marks, so its centre is a mean and needn't be a level. Weight in a distant band can pull a mark far out, and the centre too.", "The U lowers the filled states of the shell that it acts on and raises the empty ones, so these figures depend on its size.", "The shares of the highest filled and the lowest empty state are means over any states that are degenerate with them. Those within 0.3 eV can differ, since a flatter band nearby can outweigh that state.", "The rest of the states lies in shells that aren't named, such as most elements' outer s, or in no orbital, as between the atoms. Most metals' empty p shells aren't projected on, so their neighbours' counts and shares take in part of that weight.", "The d shell of Y is wide enough to take in part of the neighbours' states, so its weight in the filled states can be too high.", "The remaining notes are on the crystal's structure and ground state.", "The gap in r²SCAN+U may be too narrow, but a U on Mo or W can also open a gap in a crystal that is really a metal.", "r²SCAN+U can choose the wrong magnetic order, or give one to a crystal that really has none."], "caution": "The crystal's structure or ground state is in some doubt; see the notes after the results.", "structure": {"cell": {"a": 12.374, "b": 5.803, "c": 7.472, "beta": 107.23}, "sites": [["Li", "2a", 0.002, 0, 0.0045], ["Y", "2a", 0.1529, 0, 0.7745], ["Y", "2a", 0.1648, 0, 0.3245], ["Y", "2a", 0.5376, 0, 0.4962], ["Y", "2a", 0.536, 0, 0.9649], ["Y", "2a", 0.8408, 0, 0.6315], ["Mo", "4b", 0.3421, 0.27, 0.1376], ["O", "2a", 0.3454, 0, 0.9566], ["O", "2a", 0.3476, 0, 0.331], ["O", "2a", 0.8408, 0, 0.3339], ["O", "2a", 0.846, 0, 0.9278], ["O", "4b", 0.0109, 0.247, 0.2072], ["O", "4b", 0.1764, 0.234, 0.0465], ["O", "4b", 0.1879, 0.2506, 0.5606], ["O", "4b", 0.4988, 0.2538, 0.7162]], "relaxed_in": "r²SCAN+U (U = 2.7 eV on Mo)", "starting_structure": "a calculated one from the Materials Project"}, "values": {"filled_shells": {"Y 4d": {"electrons_per_atom": 1.2, "centre_eV": -3.74, "lower_mark_eV": -5.4, "upper_mark_eV": -2.3}, "Mo 4d": {"electrons_per_atom": 3.8, "centre_eV": -3.93, "lower_mark_eV": -6.4, "upper_mark_eV": -0.3}, "O 2p": {"electrons_per_atom": 5.0, "centre_eV": -3.4, "lower_mark_eV": -5.4, "upper_mark_eV": -2.0}}, "shares_within_0.3_eV_of_the_valence_band_top_percent": {"Mo 4d": 50, "O 2p": 43, "Y 4d": 4, "the rest": 3}, "shares_within_0.3_eV_of_the_conduction_band_bottom_percent": {"Mo 4d": 71, "O 2p": 22, "Y 4d": 4, "the rest": 3}, "shares_of_the_highest_filled_state_percent": {"Mo 4d": 50, "O 2p": 42, "Y 4d": 4, "the rest": 3}, "shares_of_the_lowest_empty_state_percent": {"Mo 4d": 72, "O 2p": 21, "Y 4d": 4, "the rest": 3}}, "ground_state": {"method": "r²SCAN+U", "program": "our DFT code", "energy_above_hull_meV_per_atom": 47, "magnetic_order": "antiferromagnetic"}, "notes_on_the_results": {"notes": ["The remaining notes are on the crystal's structure and ground state.", "The crystal lies 47 meV per atom above another structure of this formula, one from the Materials Project in space group P-1.", "The electrons with a U may settle in several states, and this is the lowest that a search found in this cell.", "A U works against bonds between atoms of Mo or W, and favours moments in their place: in our tests with r²SCAN, it removed the pairs of MoO₂'s measured structure, and took the real La₂Mo₂O₇ from 9 to 67 meV per atom above the hull. This crystal has such bonds, so its energy above the hull is probably too high. Here such atoms have moments and lie near enough to bond, so those moments, the structure and any gap may be false."]}, "run_times": {"this_property": ["Our DFT code, r²SCAN+U single point with density of states (40 atoms, 48 k-points, 432-point k-mesh for the density of states, spin-polarised): 10 min on 16 vCPUs (Intel Xeon)."]}}